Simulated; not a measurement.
{"formula": "C12H11ClN4O2Pd", "space_group": "C2/m", "property": "refractive index and optical absorption", "method": {"name": "r²SCAN+rVV10 by independent particles, moved to HSE06's gap, without excitons, local fields, phonons or spin–orbit coupling", "program": "dft", "known_error": "In our tests on three crystals of molecules or rare-gas atoms the refractive index was 6 to 9% too high, partly because their relaxed cells are denser than the measured ones."}, "notes": ["The onsets rest on HSE06's gap, which is too narrow in such crystals, and leave out excitons, which lower a real edge and so take back much of that error, or reverse it. In our two tests, that gap lay 0.3 and 0.4 eV above the measured edge of absorption.", "Coordinates of k are in the reciprocal axes of the conventional cell."], "caution": "The crystal's structure or ground state is in some doubt; see the notes after the results.", "structure": {"cell": {"a": 13.979, "b": 12.274, "c": 7.871, "beta": 113.17}, "sites": [["Pd", "4i", 0.0904, 0, 0.4078], ["C", "8j", 0.013, 0.332, 0.2874], ["C", "8j", 0.0551, 0.2304, 0.3541], ["C", "8j", 0.0746, 0.1432, 0.8892], ["C", "8j", 0.0766, 0.3376, 0.8729], ["C", "8j", 0.1203, 0.2416, 0.9631], ["C", "8j", 0.1462, 0.2183, 0.5218], ["O", "8j", 0.2435, 0.4023, 0.2793], ["N", "8j", 0.0106, 0.1362, 0.2666], ["N", "8j", 0.1747, 0.1187, 0.5708], ["H", "4i", 0.2613, 0, 0.7274], ["H", "8j", 0.0513, 0.4036, 0.3649], ["H", "8j", 0.1098, 0.069, 0.9601], ["H", "8j", 0.1133, 0.4149, 0.9255], ["H", "8j", 0.1892, 0.2416, 0.0896], ["H", "8j", 0.1875, 0.2882, 0.6028], ["Cl", "4i", 0.2704, 0, 0.2783]], "relaxed_in": "r²SCAN+rVV10", "starting_structure": "a measured one from the Crystallography Open Database"}, "values": {"refractive_index_at_long_wavelengths": 2.0, "electronic_permittivity": 4.01, "refractive_index_at_589_nm": 2.17, "refractive_index_at_589_nm_by_polarisation": {"at 27° from c": 1.84, "along b": 2.26, "at 50° from a": 2.37}, "birefringence_at_long_wavelengths": 0.554, "birefringence_at_589_nm": 0.531, "abbe_number": null, "onset_of_direct_absorption_at_1_per_μm_eV": 2.39, "onset_above_band_gap_eV": 0.01, "onset_of_direct_absorption_at_10_per_μm_eV": 2.45, "direct_absorption_at_589_nm_per_μm": 0, "efficiency_of_an_ideal_solar_cell_0.5_μm_thick_by_direct_absorption_percent": 11.3}, "ground_state": {"method": "r²SCAN+rVV10", "program": "dft", "energy_above_hull_meV_per_atom": 333, "magnetic_order": "none"}, "notes_on_the_results": {"notes": ["Every transition is moved up by 0.98 eV, which makes the least direct gap 2.39 eV, as in HSE06. That is also its band gap, to within 0.02 eV.", "The transition across r²SCAN+rVV10's least direct gap, at the zone-boundary point k = (1, 0, 0), is weak: its Kane energy 2|p|²/m is 0.25 eV, as a mean over polarisations. The first transition at that point whose mean Kane energy is 1 eV or more lies 2.19 eV higher. But absorption is strong just above that gap, so the transition across the least direct gap doesn't describe the edge.", "Some polarisation reaches 1 per μm at 2.39 eV, and at 3.31 eV all of them do, a spread of 0.91 eV. The first polarisation lies at 18° from a and the last along c, 47° apart. In between, the strongest absorption falls back to 0.61 per μm, at 2.70 eV.", "Up to 9 eV, the mean ε₂, smoothed by 0.1 eV, has 5 peaks, of which the lowest in energy and the most prominent are 1.2 at 2.5 eV, 4.7 at 4.5 eV, 4.5 at 5.5 eV and 4.2 at 6.6 eV.", "The mean index doesn't rise from 656 nm to 486, where it is 2.12 and 1.98, so it has no Abbe number.", "Sunlight (AM1.5G) offers 7.7 mA/cm² above the band gap of 2.38 eV, of which a film 500 nm thick on a mirror, with no reflection at its front, absorbs 5.9. With only the radiative loss of a perfect absorber with that gap, a film's efficiency would be 11.3%.", "The remaining notes are on the crystal's structure and ground state.", "In our tests on crystals of molecules, so narrow a gap in r²SCAN+rVV10 was typically 25 to 40% narrower than HSE06's."]}, "run_times": {"this_property": ["HSE06 single point with band energies (62 atoms, 30 k-points, bands at 6 k-points): 2.0 min on 32 vCPUs (Intel Xeon).", "r²SCAN+rVV10 single point with independent-particle optics (62 atoms, 32 k-points, 16-point k-mesh for the optics, 276 bands, k·p interpolation between the k-points): 56 s on 16 vCPUs (AMD EPYC).", "r²SCAN+rVV10 single point with independent-particle optics (62 atoms, 32 k-points, 1 k-point for the optics, 84 empty bands): 31 s on 16 vCPUs (AMD EPYC).", "Together these used 86 vCPU-minutes."]}}